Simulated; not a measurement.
{"formula": "KReO2F4", "space_group": "P-42_1m", "property": "refractive index and optical absorption", "method": {"name": "r²SCAN+rVV10 by independent particles, moved to HSE06's gap, without excitons, local fields, phonons or spin–orbit coupling", "program": "dft", "known_error": "In our tests on 54 crystals with direct gaps over 1.2 eV, it missed the refractive index measured below the gap by 3% on average, while Abbe numbers were about a quarter too high, and absorption near the edge was often only half the measured."}, "notes": ["Local fields would lower the index and the absorption most for light polarised perpendicular to its layers. In our tests on four layered semiconductors, that index less the one within the layers was 0.2 to 0.6 too high, so a large birefringence may be half the real one, and a small one many times too small or of the wrong sign. If p, d or f levels of Re form a band edge, spin–orbit coupling mixes them, which can brighten a weak or forbidden transition, though not one that parity forbids.", "The onsets share the error of HSE06's gap. In our tests on 35 oxides of early transition metals to which it gave over 4 eV, HSE06's gap was always wider than the measured one, mostly an edge of absorption, by 1.0 eV on average.", "The remaining notes are on the crystal's structure and ground state.", "The gap of a halide in r²SCAN+rVV10 is typically 25 to 35% too narrow, by our tests.", "With spin–orbit coupling a gap in r²SCAN+rVV10 is usually too narrow, so it needn't be nearer the real one than the gap without."], "caution": "Some of these results are doubtful; see the notes after them.", "values": {"refractive_index_at_long_wavelengths": 1.63, "electronic_permittivity": 2.66, "refractive_index_at_589_nm": 1.66, "refractive_index_at_589_nm_by_polarisation": {"across c": 1.66, "along c": 1.65}, "birefringence_at_long_wavelengths": 0.016, "birefringence_at_589_nm": 0.019, "abbe_number": 32, "onset_of_direct_absorption_at_1_per_μm_eV": 5.1, "onset_above_band_gap_eV": 0.01, "onset_of_direct_absorption_at_10_per_μm_eV": 6.06, "direct_absorption_at_589_nm_per_μm": 0, "efficiency_of_an_ideal_solar_cell_0.5_μm_thick_by_direct_absorption_percent": 0.0}, "structure": {"cell": {"a": 5.419, "c": 9.4}, "sites": [["K", "2c", 0, 0.5, 0.1059], ["Re", "2c", 0, 0.5, 0.6904], ["O", "4e", 0.1726, 0.6726, 0.5794], ["F", "4e", 0.1624, 0.6624, 0.8587], ["F", "4e", 0.2593, 0.7593, 0.276]], "relaxed_in": "r²SCAN+rVV10", "starting_structure": "a calculated one, made by putting other elements into a structure from the Materials Project or the Crystallography Open Database and relaxing it with the learned potential PET-OMat"}, "ground_state": {"method": "r²SCAN+rVV10", "program": "dft", "energy_above_hull_meV_per_atom": 0, "magnetic_order": "none"}, "notes_on_the_results": {"notes": ["Every transition is moved up by 1.27 eV, which makes the least direct gap 5.10 eV, as in HSE06. That is also its band gap, to within 0.02 eV.", "The transition across r²SCAN+rVV10's least direct gap, at A, is weak: its Kane energy 2|p|²/m is 0.01 eV, as a mean over polarisations (0.00 across c and 0.04 along c). Several states lie at each end, and the Kane energy is summed over those at one end. The first transition at that point whose mean Kane energy is 1 eV or more lies 1.14 eV higher.", "Up to 12 eV, the mean ε₂, smoothed by 0.1 eV, has peaks of 6.3 at 6.3 eV, 4.7 at 6.8 eV, 3.4 at 7.2 eV and 2.1 at 10.0 eV.", "Spin–orbit coupling, which is left out, narrows the least direct gap by 0.12 eV, and may move the onsets by as much."]}, "run_times": {"this_property": ["HSE06 single point with band energies (16 atoms, 18 k-points, bands at 4 k-points): 10 s on 16 vCPUs (AMD EPYC).", "r²SCAN+rVV10 single point with independent-particle optics (16 atoms, 75 k-points, 130 bands, k·p interpolation between the k-points): 25 s on 4 vCPUs (AMD EPYC).", "r²SCAN+rVV10 single point with independent-particle optics (16 atoms, 75 k-points, 1 k-point for the optics, 41 empty bands): 31 s on 4 vCPUs (AMD EPYC).", "Together these used 6.4 vCPU-minutes."]}}